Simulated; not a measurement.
{"formula": "Mg3Al2Si3O12", "space_group": "Ia-3d", "property": "the optical frequencies, with the atoms that move in each", "method": {"name": "lattice dynamics at Γ, starting from the crystal as relaxed in HSE06+D3", "program": "our DFT code", "run_in": "HSE06+D3", "as_run": ["Our DFT code calculated the vibrations at Γ by perturbation theory in HSE06+D3, for the relaxed crystal. The force constants come from a coarser k-mesh than usual, and are corrected by the change that r²SCAN shows between the two."], "in_general": "The harmonic frequencies at the zone centre of the primitive cell are calculated in the ground state's own method and magnetic order, for a metal or an insulator. They leave out the longitudinal shift, anharmonicity and the rest of the zone, so they can't show that a crystal is stable. Against 15 or more crystals' measurements, r²SCAN's and HSE06's highest frequency was typically 2 or 3% off, more if soft. Our DFT code gives the force constants, or VASP the forces on displaced atoms, from which our own scripts take them. The scripts impose the crystal's symmetry and the acoustic sum rule, and find the modes."}, "notes": ["Our DFT code calculated the vibrations at Γ by perturbation theory in HSE06+D3, for the relaxed crystal. The force constants come from a coarser k-mesh than usual, and are corrected by the change that r²SCAN shows between the two."], "values": {"lowest_optical_vibration_at_Γ_in_cm⁻¹": 136, "highest_vibration_at_Γ_without_the_longitudinal_shift_in_cm⁻¹": 1095}, "structure": {"cell": {"a": 11.353}, "sites": [["Mg", "24c", 0.125, 0, 0.25], ["Al", "16a", 0, 0, 0], ["Si", "24d", 0.375, 0, 0.25], ["O", "96h", 0.0328, 0.5515, 0.3468]], "relaxed_in": "HSE06+D3", "starting_structure": "a measured one from the Crystallography Open Database"}, "notes_on_the_results": {"notes": ["Optical vibrations at Γ in cm⁻¹, each with the element that has the largest share of its kinetic energy: 136 (×3, 78% Mg), 139 (×3, 44% O), 142 (×3, 55% Mg), 142 (73% O), 147 (×3, 94% Mg), 175 (×3, 89% Mg), 178 (×3, 61% Mg), 183 (×3, 77% O), 199 (×3, 80% Mg), 207 (×3, 53% O), 213 (×2, 41% Mg), 213 (×2, 58% O), 214 (×3, 37% Mg), 216 (×3, 62% O), 224 (×3, 57% O), 228 (×3, 44% O), 241 (54% Mg), 265 (×3, 45% O), 270 (×3, 83% O), 275 (×3, 84% Mg), 287 (×3, 84% O), 295 (×3, 37% O), 296 (×3, 64% O), 307 (×2, 71% Mg), 320 (×2, 99% O), 321 (84% Mg), 321 (67% O), 322 (54% O), 327 (×3, 64% O), 334 (×3, 86% Mg), 344 (×3, 53% O), 344 (×3, 45% O), 348 (×3, 64% O), 351 (×2, 60% O), 351 (×3, 79% O), 353 (×3, 69% O), 357 (×2, 68% O), 361 (×3, 71% O), 374 (100% O), 382 (×2, 74% O), 383 (52% O), 386 (×2, 80% O), 389 (×3, 87% O), 389 (×3, 60% O), 395 (×3, 78% O), 400 (88% O), 414 (×3, 66% O), 428 (×3, 41% Al), 438 (×2, 50% O), 454 (79% O), 465 (×3, 60% O), 466 (×3, 57% Al), 476 (69% O), 486 (×3, 88% O), 486 (×3, 91% O), 503 (×3, 88% O), 512 (×3, 77% O), 515 (×3, 77% O), 519 (×3, 74% O), 520 (×2, 56% O), 530 (71% Al), 534 (×2, 98% O), 546 (×3, 51% Al), 553 (×3, 42% O), 568 (×2, 77% O), 575 (100% O), 589 (×3, 86% O), 591 (63% O), 598 (×3, 44% O), 612 (×3, 91% O), 638 (×2, 74% O), 653 (×3, 67% O), 659 (×3, 80% O), 663 (×3, 63% O), 671 (×2, 60% O), 683 (×3, 60% O), 730 (66% O), 884 (×3, 64% O), 890 (×2, 100% O), 900 (×3, 59% O), 901 (×3, 61% O), 901 (×3, 79% O), 911 (×3, 94% O), 932 (×3, 63% O), 933 (×3, 59% O), 935 (98% O), 936 (×2, 91% O), 941 (×3, 66% O), 952 (100% O), 969 (×2, 57% O), 972 (×2, 54% O), 984 (×3, 70% O), 1002 (×3, 68% O), 1003 (×3, 60% O), 1060 (65% O), 1076 (58% O), 1095 (×3, 62% O). In a polar crystal these are the transverse frequencies.", "Each element's frequency in cm⁻¹, if one of its atoms moved in every primitive cell, all in step, with the other atoms held, as a root mean square over sites and directions: Mg 273, Al 476, Si 683 and O 597. The root mean square of all the frequencies at Γ, with the three acoustic ones as zero, is 564 cm⁻¹."]}, "run_times": {"this_calculation": ["Our DFT code, HSE06+D3 DFPT Γ-point phonons with their ground state (80 atoms, 2×2×2 k-mesh): 8.5 min on 32 vCPUs (Intel Xeon).", "Our DFT code, r²SCAN DFPT Γ-point phonons with their ground state, 2 runs (80 atoms): 38 s (2×2×2 k-mesh) and 3.0 min (3×3×3 k-mesh) on 16 vCPUs.", "Together these used 5.5 vCPU-hours."]}}